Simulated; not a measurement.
{"formula": "CaMgSnF6", "space_group": "P312", "property": "electric field gradients and quadrupole couplings", "method": {"name": "r²SCAN", "program": "dft", "known_error": "In our tests on 74 crystals, 83 quadrupole couplings of various elements lay typically 10% from the measured ones, and within 25% four times in five, though small ones can be far off."}, "notes": ["The gradients are for atoms at rest. Vzz is the tensor's principal value of largest size. A coupling is the size of eQVzz/h, for the isotope's tabulated quadrupole moment Q (Stone, IAEA, INDC(NDS)-0833, 2021).", "Spin–orbit coupling is left out, which can move the gradients at and beside Sn. In our tests it moved some heavy elements' by next to nothing, and Bi's in Bi₂Se₃ by over half.", "The remaining notes are on the crystal's structure and ground state.", "The gap of a halide in r²SCAN is typically 25 to 35% too narrow, by our tests."], "caution": "Some of these results are doubtful; see the notes after them.", "values": {"sites": {"Ca": {"Vzz_1e21_V_per_m2": 2.96, "asymmetry": 0.0, "isotope": "43Ca", "quadrupole_coupling_size_MHz": 2.92, "highest_NQR_line_MHz": 0.626}, "Mg": {"Vzz_1e21_V_per_m2": 0.29, "asymmetry": 0.0, "Vzz_axis": "along c", "isotope": "25Mg", "quadrupole_coupling_size_MHz": 1.41, "highest_NQR_line_MHz": 0.424}, "Sn": {"Vzz_1e21_V_per_m2": -0.022, "asymmetry": 0.0}, "F": {"Vzz_1e21_V_per_m2": 3.91, "asymmetry": 0.86}}}, "structure": {"cell": {"a": 5.619, "c": 4.94}, "sites": [["Ca", "1a", 0, 0, 0], ["Mg", "1c", "1/3", "2/3", 0], ["Sn", "1f", "2/3", "1/3", 0.5], ["F", "6l", 0.0376, 0.3654, 0.2215]], "relaxed_in": "r²SCAN", "starting_structure": "a calculated one from the Alexandria database"}, "ground_state": {"method": "r²SCAN", "program": "dft", "energy_above_hull_meV_per_atom": 123, "magnetic_order": "none"}, "notes_on_the_results": {"notes": ["Where the asymmetry is near 1, Vzz's sign and axis say little."]}, "run_times": {"this_property": ["r²SCAN single point with electric field gradients (9 atoms, 324 k-points): 10 s on 4 vCPUs (AMD EPYC)."]}}